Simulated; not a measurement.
{"formula": "LiAl(PO4)(OH)", "space_group": "P-1", "property": "relaxed structure and ground state", "method": {"name": "RPBE", "program": "dft", "in_general": "The crystal is relaxed with density functional theory in a plane-wave PAW code, using RPBE, a GGA functional, with spin. DFT starts from a learned potential's guess (PET-MAD or PET-OMat) where that lies near the starting structure, and from the starting structure too where the guess goes far. A few collinear magnetic orders are tried wherever a moment survives, and the relaxation keeps the starting symmetry unless such an order lowers it. All this is at 0 K, for perfectly ordered crystals, without zero-point energy, spin–orbit coupling, a Hubbard U or long-range dispersion forces."}, "structure": {"cell": {"a": 5.142, "b": 5.31, "c": 7.218, "alpha": 106.65, "beta": 109.11, "gamma": 97.94}, "sites": [["Li", "2i", 0.253, 0.608, 0.1836], ["Al", "1a", 0, 0, 0], ["Al", "1b", 0, 0, 0.5], ["H", "2i", 0.3326, 0.0676, 0.342], ["P", "2i", 0.3262, 0.6451, 0.7658], ["O", "2i", 0.1278, 0.6796, 0.892], ["O", "2i", 0.1354, 0.9555, 0.2732], ["O", "2i", 0.266, 0.7988, 0.6093], ["O", "2i", 0.2966, 0.3374, 0.6575], ["O", "2i", 0.3555, 0.2448, 0.0798]], "relaxed_in": "RPBE", "starting_structure": "a measured one from the Crystallography Open Database", "before_relaxation": {"space_group": "P-1", "cell": {"a": 5.032, "b": 5.188, "c": 7.019, "alpha": 106.62, "beta": 109.27, "gamma": 97.9}, "sites": [["Li", "2i", 0.2506, 0.6102, 0.1899], ["Al", "1a", 0, 0, 0], ["Al", "1b", 0, 0, 0.5], ["H", "2i", 0.312, 0.054, 0.348], ["P", "2i", 0.3261, 0.6418, 0.7665], ["O", "2i", 0.1221, 0.6753, 0.8897], ["O", "2i", 0.1361, 0.9581, 0.2735], ["O", "2i", 0.2627, 0.7903, 0.6035], ["O", "2i", 0.3018, 0.3326, 0.6592], ["O", "2i", 0.3562, 0.24, 0.0743]]}}, "values": {"volume_Å3_per_atom": 9.58, "density_g_per_cm3": 2.81, "formation_energy_eV_per_atom": -2.169, "band_gap_eV": 5.66, "least_direct_gap_eV": 5.69, "magnetic_order": "none"}, "measured": ["Measured at an unlisted temperature: a = 5.032 Å, b = 5.188 Å, c = 7.019 Å, α = 106.62°, β = 109.27° and γ = 97.90° (Groat et al., American Mineralogist 75, 992, 1990; COD 9001290). The relaxed volume is 7.6% larger. In the measured cell, the relaxed fractional coordinates put every atom but H within 0.05 Å of its measured place, and every H within 0.15 Å. A measured place of H is often rough, above all where it was found with X-rays, which hardly see H and put it too near the atom that it is bonded to."], "notes_on_the_results": {"notes": ["Relaxed LiAl(PO₄)(OH): space group P-1, 18 atoms in the primitive cell, 9.58 Å³ per atom, 2.81 g/cm³", "Neighbours: Li has 5 O at 2.02 to 2.16 Å. Al1 and Al2 have 6 O at 1.89 to 1.96 Å [AlO₆ octahedron, angles 86 to 94°]. H has 1 O at 0.98 Å, and faces 1 O at 1.97 Å (O–H···O 160°). P has 4 O (1 at 1.55, 2 at 1.56 and 1 at 1.57 Å). O1 has 1 P at 1.57 Å, 1 Al at 1.95 Å and 2 Li at 2.11 and 2.15 Å. O2 has 1 H at 0.98 Å, 2 Al at 1.95 and 1.96 Å and 1 Li at 2.02 Å. O3 has 1 P at 1.55 Å and 1 Al at 1.95 Å (P–O–Al 140°). O4 and O5 have 1 P at 1.56 Å, 1 Al at 1.89 to 1.94 Å and 1 Li at 2.07 to 2.16 Å. The shortest Li–Li distance is 2.83 Å, Li–Al 3.00 Å and Al–Al 3.61 Å.", "DFT ends in this structure both from the starting structure and from a learned potential's guess.", "Formation energy: −2.169 eV per atom, from bcc Li (space group Im-3m), fcc Al (space group Fm-3m), H₂ molecules, black P (space group Cmce; measured enthalpies usually start from red P or else from white P, which lies higher) and O₂ molecules.", "Magnetism: no moments survive from a start with parallel spins.", "Band gap (RPBE): 5.66 eV, indirect, from the zone-boundary point k = (0.5, 0, −0.5) to Γ. The least direct gap is 5.69 eV, at Γ. Here k is in the reciprocal axes of the conventional cell."]}, "run_times": {"this_calculation": ["RPBE single point, 2 runs (18 atoms, 72 k-points, spin-polarised): 9 s each on 4 vCPUs (AMD EPYC).", "RPBE single point (18 atoms, 270 k-points): 7 s on 16 vCPUs (AMD EPYC).", "RPBE relaxation, 2 runs (18 atoms): 6 s (45 k-points, 7 steps) and 8 s (72 k-points, 8 steps) on 16 vCPUs (Intel Xeon).", "RPBE single point with band energies (18 atoms, 60 k-points, bands at 185 k-points): 10 s on 16 vCPUs (AMD EPYC).", "RPBE single point with band energies (18 atoms, 60 k-points, bands at 31 k-points): 14 s on 4 vCPUs (AMD EPYC).", "Together these used 10 vCPU-minutes."]}}